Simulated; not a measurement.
{"formula": "C4H10Cl4MoO2", "space_group": "Cc", "property": "magnetic ground state among collinear orders", "method": {"name": "r²SCAN+rVV10", "program": "dft", "known_error": "On insulators without a U in our tests, it told rightly whether a magnet has a net moment or is an antiferromagnet in 124 of 135, missed measured ordered moments by 0.4 μB on average, and gave an order to 9 of 22 that really have none. Its competing phases and elements may have used any of our builds. Put on one zero, their energies agreed within 0.13 meV per atom in nine of ten, but about one magnetic run in fifty ended in another state."}, "notes": ["The moments are spins alone, and a site's is that within a sphere whose radius is about 0.4 of its atom's shortest bond.", "A label such as Cl1 counts that element's sites, in the structure's order.", "Without a U, the gap in r²SCAN+rVV10 of a compound with moments on an open d shell can be several times too narrow."], "caution": "Some of these results are doubtful; see the notes after them.", "structure": {"cell": {"a": 8.065, "b": 11.205, "c": 11.474, "beta": 89.53}, "sites": [["Mo", "4a", 0.0022, 0.2289, 0.002], ["H", "4a", 0.0103, 0.3126, 0.4976], ["H", "4a", 0.0831, 0.1154, 0.3995], ["H", "4a", 0.1088, 0.2078, 0.5918], ["H", "4a", 0.1075, 0.467, 0.623], ["H", "4a", 0.177, 0.2411, 0.3292], ["H", "4a", 0.2119, 0.3591, 0.713], ["H", "4a", 0.2841, 0.0174, 0.8444], ["H", "4a", 0.3246, 0.48, 0.6479], ["H", "4a", 0.3897, 0.0941, 0.2604], ["H", "4a", 0.4984, 0.0147, 0.3717], ["C", "4a", 0.1243, 0.2629, 0.5137], ["C", "4a", 0.1707, 0.1889, 0.4096], ["C", "4a", 0.2223, 0.4181, 0.6376], ["C", "4a", 0.3796, 0.0513, 0.3455], ["O", "4a", 0.257, 0.3476, 0.5346], ["O", "4a", 0.3331, 0.1392, 0.4316], ["Cl", "4a", 0.1508, 0.0725, 0.081], ["Cl", "4a", 0.238, 0.3389, 0.959], ["Cl", "4a", 0.4485, 0.1752, 0.6797], ["Cl", "4a", 0.4791, 0.3584, 0.3172]], "relaxed_in": "r²SCAN+rVV10", "starting_structure": "a measured one from the Crystallography Open Database"}, "values": {"magnetic_order": "ferromagnetic", "kind_of_order_is_decided_in_this_method": false, "net_moment_μB_per_formula_unit": 2.0, "magnetisation_T": 0.09, "site_moments_μB": {"Mo": 1.2, "Cl1": 0.05, "Cl2": 0.05}, "list_of_orders": [{"order": "parallel spins", "energy_meV_per_magnetic_atom": 0}, {"order": "spins opposed in half of the Mo–Mo pairs at 6.90 Å and all at 7.00 Å", "energy_meV_per_magnetic_atom": 0.6}, {"order": "spins opposed in none of the Mo–Mo pairs at 6.90 Å and half at 7.00 Å", "energy_meV_per_magnetic_atom": 0.6}, {"order": "spins opposed in all of the Mo–Mo pairs at 6.90 Å and all at 7.00 Å", "energy_meV_per_magnetic_atom": 0.8}]}, "ground_state": {"method": "r²SCAN+rVV10", "program": "dft", "energy_above_hull_meV_per_atom": 146}, "notes_on_the_results": {"notes": ["By their coarse meshes of k-points, the list's energies can be several meV off.", "The lowest orders that were compared lie within 1 meV per magnetic atom of each other, so in this method the crystal would order only below about 10 K, if at all, unless other pairs of spins couple more strongly.", "The magnetic order is undecided, since the lowest states are too close to rank with confidence. One of them has opposed spins and no net moment, and the values are for another.", "This is the lowest state found from nine collinear starts. The list's distances and energies, per Mo, are from rougher runs with fewer k-points, on the structure relaxed from parallel spins. With the full k-points, and relaxed only where that promised a gain, the best other state lies 0.6 meV per Mo higher. The list leaves out further states, from +0.8 up."]}}